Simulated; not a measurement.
{"formula": "RuTaO4", "space_group": "I4_1md", "property": "plasma frequency and Fermi velocity", "method": {"name": "r²SCAN", "program": "The DFT code and BoltzTraP2 26.3.1", "known_error": "In our tests on 28 metals, its plasma frequencies missed the measured ones by 13% in the median and were mostly too high, most of all in the magnets Fe and FeSn, at 1.7 and 2.6 times the measured."}, "notes": ["BoltzTraP2 interpolated the bands from 405 irreducible k-points. The sums over the Fermi surface are at 300 K, without spin–orbit coupling. The plasma frequency is Drude's, unscreened. All electrons are taken to have one mean free path λ, which isn't calculated. Correlations that make electrons heavier are left out.", "These are the figures of the magnetic order that is given, and can change much with that order.", "The remaining notes are on the crystal's structure and ground state.", "Without a U, r²SCAN can turn an insulating oxide or halide with moments into a metal.", "The magnetic orders were compared without spin–orbit coupling, which is strong on Ru, and can change which is lowest.", "r²SCAN can give a metal moments that are too large, or that the real one lacks, and can choose the wrong order."], "caution": "Some of these results are doubtful; see the notes after them.", "values": {"plasma_frequency_eV": 0.75, "rms_fermi_velocity_1e5_m_per_s": 1.72, "resistivity_times_mean_free_path_1e-16_ohm_m2": 164, "lowest_plasma_frequency_eV": 0.38, "highest_plasma_frequency_eV": 0.89, "resistivity_times_mean_free_path_along_best_axis_1e-16_ohm_m2": 124, "resistivity_times_mean_free_path_along_worst_axis_1e-16_ohm_m2": 467, "spin_polarisation_of_current_percent": -100}, "structure": {"cell": {"a": 6.762, "c": 5.887}, "sites": [["Ru", "4a", 0, 0, 0], ["Ta", "4a", 0, 0, 0.4779], ["O", "8b", 0, 0.2011, 0.7364], ["O", "8b", 0, 0.2097, 0.2547]], "relaxed_in": "r²SCAN", "starting_structure": "a calculated one from the Alexandria database"}, "ground_state": {"method": "r²SCAN", "program": "dft", "energy_above_hull_meV_per_atom": 33, "magnetic_order": "ferromagnetic", "kind_of_order_is_decided_in_this_method": false}, "notes_on_the_results": {"notes": ["The plasma frequency is 0.89 eV in the ab plane and 0.38 along c, with a root mean square of 0.75.", "The resistivity times λ is 124 × 10⁻¹⁶ Ω m² in the ab plane and 467 along c, with a harmonic mean of 164.", "The mean plasma frequency is 0.00 eV for the majority spin and 0.75 eV for the minority spin, which add in squares. In these sums the two spins have 0.00 and 0.08 states per eV and atom. With one relaxation time, the current's spin polarisation is 100%, in favour of the minority spin.", "In this method it has few carriers, whose number rests on a slight overlap of the bands, so these figures are only rough.", "The remaining notes are on the crystal's structure and ground state.", "The magnetic order is undecided, since the lowest states are too close to rank with confidence.", "The gap depends on the order: in r²SCAN and on the same k-points, another state, with opposed spins and no net moment, has a gap of 0.33 eV."]}, "run_times": {"this_property": ["r²SCAN single point with band energies, 5 runs (12 atoms, 768 k-points, spin-polarised): from 23 s (bands at 150 k-points) to 55 s (bands at 66 k-points) on 16 vCPUs, summing to 3.4 min.", "BoltzTraP2, band interpolation and Boltzmann transport, 3 runs (12 atoms): from 3 s (5 bands, 66 irreducible k-points) to 4 s (5 bands, 405 irreducible k-points) on 4 vCPUs (Intel Xeon), summing to 11 s.", "Together these used 55 vCPU-minutes."]}}